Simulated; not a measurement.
{"formula": "LaAuSb2", "space_group": "P4/nmm", "property": "relaxed structure and formation energy", "method": {"name": "r²SCAN+rVV10", "program": "dft", "known_error": "On compounds with a large volume per atom in our tests, it missed measured formation enthalpies by 0.06 eV per atom and volumes by 1.7% on average. Its competing phases and elements may have used one too. Put on one zero, their energies agreed within 0.13 meV per atom in nine of ten, but about one magnetic run in fifty ended in another state."}, "notes": ["A learned potential took the relaxation's first steps, and DFT finished it. No distortion of lower symmetry was looked for, except any that an order of spins or orbitals brings, so the crystal may be unstable against one.", "The values with spin–orbit coupling rest on a further run, with no atom moved. All the others leave it out.", "The hull is built from a list of measured and predicted phases of these elements, in the same method. Most of those were relaxed by a learned potential and then loosely by DFT, which in a few left the potential's cell as it was.", "In our tests the cohesive energies of 22 transition metals missed by 0.4 eV per atom on average, and a compound carries its elements' errors in proportion.", "The states at the Fermi level are averaged over about 0.1 eV.", "A label such as Sb1 counts that element's sites, in the structure's order.", "The formation energy is relative to double hcp La, fcc Au and rhombohedral Sb."], "values": {"formation_energy_eV_per_atom": -0.874, "energy_above_hull_meV_per_atom": 30, "cohesive_energy_eV_per_atom": 4.28, "band_gap_eV": 0.0, "states_at_fermi_level_per_eV_per_atom": 0.24, "unenhanced_sommerfeld_coefficient_mJ_per_K2_per_mol_of_atoms": 0.57, "density_g_per_cm3": 9.23, "volume_Å3_per_atom": 26.06, "magnetic_order": "none", "formation_energy_with_spin_orbit_eV_per_atom": -0.876, "band_gap_with_spin_orbit_eV": 0.0, "states_at_fermi_level_with_spin_orbit_per_eV_per_atom": 0.25, "dimensions_of_bonding": 3, "is_polar": false, "nearest_neighbours_Å": {"Au–Sb": 2.84, "Sb–Sb": 3.14, "La–Sb": 3.27}, "neighbours": {"La": "8 Sb (4 at 3.27 and 4 at 3.42 Å) and 4 Au at 3.49 Å [distorted cuboctahedron]", "Au": "4 Sb at 2.84 Å, 4 Au at 3.14 Å and 4 La at 3.49 Å", "Sb1": "4 Sb at 3.14 Å and 4 La at 3.42 Å", "Sb2": "4 Au at 2.84 Å and 4 La at 3.27 Å"}, "lowest_mixture_of_other_formulas": [{"formula": "La3Au3Sb4", "space_group": "I-43d", "share_of_atoms": 0.833, "formation_energy_eV_per_atom": -1.086, "structure_is_from": "the Materials Project"}, {"formula": "Sb", "share_of_atoms": 0.167}], "energy_above_that_mixture_meV_per_atom": 30}, "measured": ["Measured at an unlisted temperature: a = 4.436 Å and c = 10.432 Å (Journal of Alloys and Compounds 245, 5, 1996; COD 1510213). The relaxed volume is 1.6% larger. In the measured cell, the relaxed fractional coordinates put every atom within 0.08 Å of its measured place.", "The measured superconducting critical temperature is 0.64 K, in the charge-density-wave state, by resistivity, specific heat and susceptibility (Du et al., Physical Review B, 2020).", "Measured: volume 25.66 Å³/atom (diffraction)."], "structure": {"origin_choice": 2, "cell": {"a": 4.436, "c": 10.594}, "sites": [["La", "2c", 0.25, 0.25, 0.2545], ["Au", "2a", 0.75, 0.25, 0], ["Sb", "2b", 0.75, 0.25, 0.5], ["Sb", "2c", 0.25, 0.25, 0.8319]], "relaxed_in": "r²SCAN+rVV10", "before_relaxation": {"source": "a measured one from the Crystallography Open Database", "space_group": "P4/nmm", "origin_choice": 2, "cell": {"a": 4.436, "c": 10.432}, "sites": [["La", "2c", 0.25, 0.25, 0.2468], ["Au", "2a", 0.75, 0.25, 0], ["Sb", "2b", 0.75, 0.25, 0.5], ["Sb", "2c", 0.25, 0.25, 0.8306]]}}, "notes_on_the_results": {"notes": ["Learned potentials relaxed some other structures of this formula and put them higher, and DFT didn't calculate them, so one may still be lower. Of those with another symmetry than this one, the nearest is in space group I4/mmm, and is estimated to lie about 15 meV per atom higher.", "The relaxed crystal is itself among the listed phases, one from the Materials Project, and the Materials Project or the COD lists a sample in its space group.", "No lower state came from starting with parallel spins.", "Its electrons could fill whole bands, but these overlap the next by at least 1.03 eV."]}, "run_times": {"relaxation_and_ground_state": ["r²SCAN+rVV10 single point, 5 runs (8 atoms): from 9 s (75 k-points, spin-polarised) to 13 s (144 k-points, spin-polarised, light settings) on 4 vCPUs (AMD EPYC), summing to 58 s.", "r²SCAN+rVV10 relaxation, 2 runs (8 atoms): 9 s (192 k-points, 5 steps) and 12 s (432 k-points, 4 steps) on 16 vCPUs (AMD EPYC).", "r²SCAN+rVV10 single point with band energies (8 atoms, 256 k-points, bands at 121 k-points): 10 s on 16 vCPUs (AMD EPYC).", "r²SCAN+rVV10 single point with density of states (8 atoms, 147 k-points, 1,176-point k-mesh for the density of states): 8 s on 16 vCPUs (AMD EPYC).", "r²SCAN+rVV10+SOC single point with density of states (8 atoms, 147 k-points, 1,176-point k-mesh for the density of states): 23 s on 16 vCPUs (AMD EPYC).", "Together these used 20 vCPU-minutes."]}}